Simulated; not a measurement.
{"material": "amorphous SiO₂/largely crystalline HfO₂ with an oxide layer of 50% Be and 50% Ti", "family": "dipole layers between amorphous silica and largely crystalline hafnia", "design": {"dopant": "Ti", "codopant": "Be", "share": 50}, "added_cations_1e14_per_cm2": {"Be": 3.63, "Ti": 3.63}, "method": "Learned potentials made this structure. NEP89 quenched the two films, and PET-MAD relaxed them, and then, with every mass set to 25 u, melted the middle of the stack at 5000 K, held it at 3200 K for 4.5 ps, cooled it to 1400 K in 9 ps and then to 100 K, and relaxed it. r²SCAN at 500 eV (PAW, Γ point, dipole correction) then relaxed it for up to 12 steps, towards 0.12 eV/Å. Atoms tagged 0 stayed where the potentials put them, and those tagged 2 moved as one body. The undoped stacks' and crystalline oxides' values were calculated beforehand in the DFT code, with the same PAW files. A threshold shift is the vacuum step of a blank, which is the same stack with a layer of HfO₂, less this stack's.", "check_against_measurements": "This method missed its check: for six elements, differences between mean shifts were 0.32 V off, where 0.25 was allowed and predicting no change gives 0.44. That supports a large change's direction, and not its size. The other quantities are unchecked. No measured shift was compared for Be. Measured with Ti alone, in other stacks: about +0.25 V for 1 nm of its oxide (Maeng et al., Applied Physics Letters 96, 082905, 2010).", "limits": "There is no silicon channel, gate metal or fixed charge, and the layer was put at the interface by hand. The potentials have no explicit long-range electrostatics. PET-MAD's energies favour large dipoles more than r²SCAN's do, so it probably exaggerates differences between layers. The slab's free faces can set its gap. The melt's height is fixed by an assumed volume for each oxide, which the added thickness mostly repeats.", "note": "This is one small glass. Its step scatters from glass to glass by 0.6 to 1.2 V, depending on the layer, so only the mean of many is a prediction. A state's shares are as the DFT code divides it among the atoms, and another division would give other shares.", "zero_of_the_shifts": "The blank only adds HfO₂ to HfO₂, which should shift nothing, yet its vacuum step lies 0.26 ± 0.05 V from that of the stack with no layer, for an unknown cause. So the zero of these shifts is unsure by about that much, and those from the blank were mostly more negative than the measured ones.", "threshold_shift_of_all_cells_V": {"mean": 0.081, "standard_error": 0.068, "cells": 128, "mean_from_the_stack_with_no_layer": 0.345}, "r2SCAN": {"vacuum_step_hafnia_less_silica_eV": -1.442, "slab_gap_eV": 3.371, "highest_filled_state_shares": {"O": 0.94, "Si": 0.03, "Hf": 0.01, "Be": 0.02, "Ti": 0.01}, "lowest_empty_state_shares": {"O": 0.18, "Si": 0.0, "Hf": 0.02, "Be": 0.02, "Ti": 0.78}, "threshold_shift_V": -0.058, "largest_force_left_eV_per_angstrom": 0.111, "dopants": {"Be": {"effective_coordination_number": 3.05, "oxygen_bond_angstrom": 1.573, "share_of_its_oxygens_on_Si": 0.75, "share_of_its_oxygens_on_Hf": 0.17}, "Ti": {"effective_coordination_number": 3.99, "oxygen_bond_angstrom": 1.842, "share_of_its_oxygens_on_Si": 0.38, "share_of_its_oxygens_on_Hf": 0.5}}, "Si_O_Si_bridges": 41, "oxygens_on_one_Si": 14, "O_O_bonds": 0}, "structure_from_the_learned_potentials": {"cell_angstrom": [10.5, 10.5, 28.0], "elements": "O Si O O O O Si O O O Si O O O Si O O Si O Si O Si O O O Si O Si Si O Si Si O O O O Si O O O O O Si O O O O O Si Si Si Si O O O O O O O O Si O O Si Si Si O O Si O Si O O Hf O Hf Hf Hf Hf O Hf O Hf Hf O O Hf O Hf O Hf O Hf O O Hf O O O Hf O Hf O O O O O O O O O O Hf O O O O O O O O O O O Hf Hf Hf O Hf O O Hf O O O O Hf O Hf O Hf O O O O O Be Ti Ti O O O Be Be O Ti O O O O O O Be Ti", "tags": "01010000100110100100010101110100001000111101111011010101101111101001001111221122122112121211222211111221222112212122211112221221111212111222212111111111111111111111", "positions_angstrom": [[2.121, 7.28, 5.097], [6.517, 8.798, 9.807], [10.264, 1.556, 7.832], [3.122, 3.843, 17.103], [2.691, 8.242, 7.587], [8.355, 8.876, 6.652], [4.831, 10.38, 5.981], [0.05, 10.174, 5.872], [7.618, 10.242, 12.599], [6.27, 8.581, 8.22], [0.687, 0.964, 6.609], [1.848, 0.958, 13.11], [1.585, 2.657, 9.642], [10.127, 7.461, 5.468], [2.134, 6.401, 10.891], [0.096, 8.623, 7.884], [5.405, 4.219, 6.247], [5.244, 5.995, 10.046], [1.073, 3.748, 7.437], [0.381, 2.865, 8.592], [3.674, 9.359, 5.403], [9.144, 2.88, 10.872], [3.021, 3.514, 5.574], [7.588, 6.23, 12.672], [0.8, 4.905, 5.113], [5.372, 8.234, 16.003], [5.92, 8.593, 14.558], [3.222, 1.875, 12.882], [0.868, 6.426, 5.681], [1.329, 4.986, 10.929], [1.425, 3.586, 5.862], [3.498, 0.993, 8.204], [4.831, 1.484, 5.507], [4.603, 10.494, 7.574], [8.017, 9.347, 10.196], [6.742, 6.724, 6.49], [9.913, 8.779, 6.422], [4.023, 2.496, 7.806], [3.36, 0.651, 9.768], [8.317, 4.038, 11.532], [10.116, 10.406, 11.769], [5.881, 4.881, 11.03], [6.857, 8.356, 6.734], [8.878, 3.034, 14.623], [2.499, 1.256, 17.55], [9.655, 3.47, 9.445], [6.107, 7.329, 10.366], [1.055, 6.288, 7.3], [1.143, 6.167, 13.791], [7.011, 4.765, 12.192], [1.317, 7.613, 8.19], [8.566, 6.469, 13.955], [0.813, 2.128, 5.459], [2.29, 9.019, 14.186], [2.126, 0.716, 7.351], [4.335, 0.918, 12.222], [4.102, 5.29, 15.353], [6.137, 9.443, 5.738], [8.382, 1.48, 10.728], [1.418, 7.311, 9.769], [4.082, 10.345, 11.002], [2.866, 3.032, 11.817], [3.18, 9.143, 11.54], [5.452, 5.758, 6.861], [8.564, 10.444, 11.305], [3.242, 7.932, 6.069], [4.287, 6.706, 6.254], [3.683, 6.194, 10.514], [4.372, 2.923, 6.263], [5.309, 5.519, 8.467], [1.519, 3.4, 11.077], [1.936, 4.784, 13.667], [4.278, 4.476, 19.237], [7.754, 5.642, 17.37], [2.497, 3.339, 20.882], [4.247, 4.753, 21.367], [4.292, 5.604, 17.392], [9.431, 3.05, 18.86], [4.247, 10.0, 21.381], [6.002, 5.865, 21.087], [5.986, 8.241, 18.872], [9.496, 3.335, 20.886], [0.747, 4.75, 21.367], [2.436, 8.162, 18.721], [10.065, 6.012, 13.498], [2.497, 0.613, 21.085], [9.452, 8.207, 18.789], [4.246, 8.626, 22.853], [0.615, 0.385, 17.622], [7.743, 3.378, 22.84], [4.357, 0.515, 17.578], [9.47, 6.812, 17.194], [9.498, 2.084, 22.469], [2.496, 8.587, 20.897], [4.244, 3.381, 22.838], [0.748, 9.999, 21.381], [0.144, 2.61, 11.727], [1.368, 6.868, 15.227], [0.657, 1.929, 19.018], [0.597, 5.649, 17.376], [7.662, 7.112, 18.9], [7.749, 4.751, 21.371], [0.747, 6.185, 22.898], [5.859, 9.421, 17.126], [4.248, 0.942, 22.898], [5.994, 3.341, 20.884], [5.995, 8.588, 20.898], [9.408, 1.685, 17.208], [7.799, 4.498, 19.216], [0.748, 0.941, 22.899], [0.75, 3.379, 22.838], [9.322, 4.198, 17.165], [2.498, 7.332, 22.477], [0.758, 4.452, 19.064], [7.753, 6.185, 22.901], [9.497, 0.608, 21.09], [5.999, 0.613, 21.087], [1.85, 7.067, 12.432], [7.99, 5.488, 15.167], [6.082, 6.984, 16.863], [0.867, 9.669, 19.253], [9.498, 5.863, 21.083], [9.495, 8.584, 20.896], [4.247, 6.186, 22.897], [6.015, 3.081, 18.79], [7.746, 9.998, 21.383], [5.998, 2.089, 22.468], [0.662, 7.179, 19.017], [2.544, 2.932, 18.803], [7.753, 1.918, 19.052], [4.32, 1.934, 19.108], [2.498, 2.089, 22.467], [4.158, 9.67, 19.125], [2.496, 5.865, 21.082], [2.414, 6.403, 17.589], [0.744, 1.209, 15.587], [7.742, 0.434, 17.507], [7.748, 0.94, 22.903], [9.499, 7.331, 22.477], [0.748, 8.626, 22.853], [5.999, 7.334, 22.478], [4.329, 7.148, 18.914], [7.743, 8.625, 22.854], [3.923, 0.219, 15.584], [0.954, 4.12, 15.928], [6.592, 3.936, 13.478], [2.329, 8.1, 15.58], [7.52, 9.46, 14.219], [10.119, 2.809, 15.786], [7.586, 9.702, 19.204], [9.443, 9.65, 17.436], [1.828, 9.297, 16.751], [7.675, 4.016, 14.521], [2.482, 8.569, 12.722], [7.767, 0.115, 15.502], [2.879, 4.075, 15.151], [8.632, 8.02, 14.372], [3.835, 7.881, 16.148], [3.493, 2.51, 14.332], [5.511, 9.882, 10.432], [6.087, 4.427, 17.28], [6.028, 1.582, 17.283], [0.517, 0.983, 12.273], [2.271, 0.139, 15.058]]}, "structure_after_r2SCAN": {"cell_angstrom": [10.5, 10.5, 28.0], "elements": "O Si O O O O Si O O O Si O O O Si O O Si O Si O Si O O O Si O Si Si O Si Si O O O O Si O O O O O Si O O O O O Si Si Si Si O O O O O O O O Si O O Si Si Si O O Si O Si O O Hf O Hf Hf Hf Hf O Hf O Hf Hf O O Hf O Hf O Hf O Hf O O Hf O O O Hf O Hf O O O O O O O O O O Hf O O O O O O O O O O O Hf Hf Hf O Hf O O Hf O O O O Hf O Hf O Hf O O O O O Be Ti Ti O O O Be Be O Ti O O O O O O Be Ti", "tags": "01010000100110100100010101110100001000111101111011010101101111101001001111221122122112121211222211111221222112212122211112221221111212111222212111111111111111111111", "positions_angstrom": [[2.121, 7.28, 5.097], [6.509, 8.747, 9.806], [10.264, 1.556, 7.832], [2.982, 3.71, 17.0], [2.691, 8.242, 7.587], [8.355, 8.876, 6.652], [4.831, 10.38, 5.981], [0.05, 10.174, 5.872], [7.586, 10.196, 12.546], [6.27, 8.581, 8.22], [0.687, 0.964, 6.609], [1.824, 0.886, 13.023], [1.578, 2.601, 9.631], [10.127, 7.461, 5.468], [2.122, 6.348, 10.855], [0.096, 8.623, 7.884], [5.405, 4.219, 6.247], [5.234, 5.962, 10.038], [1.073, 3.748, 7.437], [0.381, 2.865, 8.592], [3.674, 9.359, 5.403], [9.132, 2.838, 10.848], [3.021, 3.514, 5.574], [7.482, 6.139, 12.63], [0.8, 4.905, 5.113], [5.256, 8.084, 15.884], [5.817, 8.458, 14.446], [3.21, 1.796, 12.836], [0.868, 6.426, 5.681], [1.335, 4.928, 10.86], [1.425, 3.586, 5.862], [3.498, 0.993, 8.204], [4.831, 1.484, 5.507], [4.603, 10.494, 7.574], [8.01, 9.296, 10.167], [6.742, 6.724, 6.49], [9.913, 8.779, 6.422], [4.023, 2.496, 7.806], [3.357, 0.619, 9.762], [8.279, 3.962, 11.53], [10.099, 10.343, 11.737], [5.841, 4.792, 10.966], [6.857, 8.356, 6.734], [8.762, 2.891, 14.505], [2.344, 1.124, 17.401], [9.656, 3.473, 9.447], [6.12, 7.274, 10.363], [1.055, 6.288, 7.3], [1.044, 6.064, 13.712], [6.938, 4.668, 12.146], [1.317, 7.613, 8.19], [8.476, 6.375, 13.895], [0.813, 2.128, 5.459], [2.112, 8.918, 14.129], [2.126, 0.716, 7.351], [4.332, 0.839, 12.21], [3.954, 5.176, 15.246], [6.137, 9.443, 5.738], [8.39, 1.43, 10.677], [1.409, 7.29, 9.763], [4.051, 10.275, 10.986], [2.87, 2.968, 11.789], [3.118, 9.096, 11.526], [5.452, 5.758, 6.861], [8.553, 10.396, 11.267], [3.242, 7.932, 6.069], [4.287, 6.706, 6.254], [3.677, 6.174, 10.505], [4.372, 2.923, 6.263], [5.309, 5.519, 8.467], [1.516, 3.349, 11.063], [1.784, 4.65, 13.58], [4.119, 4.305, 19.133], [7.614, 5.484, 17.281], [2.334, 3.157, 20.78], [4.084, 4.571, 21.266], [4.154, 5.463, 17.282], [9.283, 2.884, 18.758], [4.084, 9.818, 21.28], [5.838, 5.683, 20.986], [5.849, 8.077, 18.769], [9.333, 3.153, 20.784], [0.584, 4.568, 21.266], [2.287, 7.996, 18.631], [9.97, 5.945, 13.394], [2.334, 0.431, 20.984], [9.306, 8.045, 18.688], [4.083, 8.444, 22.751], [0.475, 0.217, 17.532], [7.58, 3.196, 22.739], [4.192, 0.344, 17.486], [9.328, 6.652, 17.109], [9.335, 1.902, 22.368], [2.333, 8.405, 20.796], [4.08, 3.199, 22.737], [0.585, 9.817, 21.28], [0.131, 2.56, 11.704], [1.265, 6.737, 15.158], [0.513, 1.753, 18.923], [0.459, 5.496, 17.293], [7.513, 6.939, 18.809], [7.586, 4.569, 21.269], [0.584, 6.003, 22.797], [5.71, 9.261, 17.023], [4.085, 0.76, 22.796], [5.831, 3.159, 20.782], [5.832, 8.406, 20.796], [9.275, 1.521, 17.111], [7.65, 4.324, 19.115], [0.585, 0.759, 22.798], [0.587, 3.197, 22.737], [9.17, 4.031, 17.063], [2.334, 7.15, 22.375], [0.602, 4.281, 18.965], [7.59, 6.003, 22.8], [9.334, 0.426, 20.988], [5.836, 0.431, 20.986], [1.804, 6.977, 12.4], [7.918, 5.356, 15.082], [5.966, 6.83, 16.736], [0.692, 9.498, 19.16], [9.335, 5.681, 20.982], [9.332, 8.402, 20.795], [4.084, 6.004, 22.795], [5.852, 2.913, 18.686], [7.583, 9.816, 21.282], [5.834, 1.907, 22.367], [0.507, 7.005, 18.923], [2.392, 2.775, 18.695], [7.602, 1.752, 18.949], [4.15, 1.765, 19.004], [2.335, 1.907, 22.365], [4.004, 9.505, 19.033], [2.333, 5.683, 20.981], [2.274, 6.244, 17.51], [0.579, 1.023, 15.465], [7.593, 0.279, 17.42], [7.584, 0.758, 22.801], [9.336, 7.149, 22.375], [0.584, 8.444, 22.751], [5.836, 7.152, 22.377], [4.198, 6.987, 18.803], [7.58, 8.443, 22.753], [3.803, 0.054, 15.478], [0.81, 3.951, 15.845], [6.488, 3.825, 13.411], [2.212, 7.986, 15.524], [7.412, 9.354, 14.132], [9.981, 2.649, 15.687], [7.431, 9.532, 19.104], [9.297, 9.493, 17.337], [1.743, 9.108, 16.75], [7.58, 3.897, 14.439], [2.385, 8.495, 12.673], [7.626, 0.006, 15.416], [2.739, 3.953, 15.074], [8.536, 7.92, 14.342], [3.722, 7.716, 16.021], [3.418, 2.396, 14.308], [5.482, 9.798, 10.445], [5.941, 4.274, 17.185], [5.863, 1.414, 17.2], [0.49, 0.938, 12.206], [2.156, 0.058, 14.932]]}, "run_times": ["melt and quench of 2 cells with the learned potential PET-MAD, 64 runs (164 atoms): 2,217 to 6,527 s each on 4 vCPUs (AMD EPYC, Intel Xeon).", "r²SCAN relaxation, 128 runs (164 atoms): 104 to 839 s each on 16 vCPUs (AMD EPYC, Intel Xeon).", "HSE06 single point, 4 runs (164 atoms): 380 to 562 s each on 16 vCPUs (AMD EPYC)."]}